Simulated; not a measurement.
{"formula": "Sc5GeSb2", "space_group": "Pnma", "property": "Mössbauer parameters", "of": {"nucleus": "121Sb"}, "method": {"name": "r²SCAN", "program": "dft", "known_error": "In our tests its isomer shifts missed 16 measured ones by 0.5 mm/s on average, and its quadrupole couplings missed 83 measured ones of various elements, three of them Sb's, by 10% in the median."}, "notes": ["The parameters are for atoms at rest. Velocities are for the γ ray of 37.13 keV. The coupling is eQVzz, for the ground level's tabulated quadrupole moment Q of −543 mb (Stone, IAEA, INDC(NDS)-0833, 2021).", "The hyperfine field rests on the calculated magnetic order, leaves out its orbital and dipolar parts, and isn't given as a value. At Sb in Pd₂MnSb it was 15% too large (Phys. Rev. C 13, OSTI 7362589).", "The isomer shift is against InSb, from the density at the nucleus by a straight line that is fitted to the measured shifts of 16 sites. In our tests that line put InSb itself at +0.47 mm/s, and not at zero. How well it ranks similar crystals hasn't been tested.", "Spin–orbit coupling is left out, which can move the gradients at and beside Sb. In our tests it moved some heavy elements' by next to nothing, and Bi's in Bi₂Se₃ by over half.", "The gradients are those of the magnetic state, whose order, uneven filling of the orbitals or slight distortion can give a site a gradient or an asymmetry that the structure's symmetry forbids.", "Where the asymmetry is near 1, the signs and Vzz's axis say little."], "caution": "The crystal's structure or ground state is in some doubt; see the notes after the results.", "values": {"sites": {"Sb": {"isomer_shift_mm_per_s": 1.79, "quadrupole_coupling_mm_per_s": 1.97, "Vzz_1e21_V_per_m2": -4.48, "asymmetry": 0.91, "Vzz_axis": "at 35° to its shortest bond (to Sc)", "contact_hyperfine_field_T": null}}}, "structure": {"cell": {"a": 11.117, "b": 8.581, "c": 7.48}, "sites": [["Sc", "4c", 0.0037, 0.25, 0.0366], ["Sc", "4c", 0.2187, 0.25, 0.3309], ["Sc", "4c", 0.2904, 0.25, 0.8562], ["Sc", "8d", 0.0639, 0.0552, 0.6858], ["Ge", "4c", 0.4766, 0.25, 0.0887], ["Sb", "8d", 0.1735, 0.5109, 0.0672]], "relaxed_in": "r²SCAN", "starting_structure": "a guess, made by putting other elements into another crystal's structure, and relaxing or resizing it with learned potentials"}, "ground_state": {"method": "r²SCAN", "program": "dft", "energy_above_hull_meV_per_atom": 0, "magnetic_order": "ferromagnetic", "kind_of_order_is_decided_in_this_method": false}, "notes_on_the_results": {"notes": ["At Sb the calculation gives a contact hyperfine field of −5.0 T, counted as positive along the crystal's net spin moment.", "By Löwdin's projections, Sb's valence shell holds 1.56 s and 4.07 p electrons, of which the p orbital along the axis of Vzz holds 1.36 electrons, and the two across it 1.35 each on average. These counts move charge from anions to cations, so they compare only between sites with like neighbours, and to about 0.03 electron. In our tests an imbalance of under 0.2 electron followed the gradient poorly. In a few test crystals an s electron was worth about −19 mm/s of shift, and a p electron +1.", "The remaining notes are on the crystal's structure and ground state.", "The magnetic order is undecided, since the lowest states are too close to rank with confidence. DFT often gives a metal weak moments that the real one lacks, so this one's may not be real."]}, "run_times": {"this_property": ["r²SCAN single point with electric field gradients, 2 runs (32 atoms, spin-polarised): 1.7 min (72 k-points) and 3.6 min (144 k-points) on 16 vCPUs (Intel Xeon).", "r²SCAN single point (32 atoms, 144 k-points, spin-polarised): 5.7 min on 16 vCPUs (Intel Xeon).", "Together these used 2.9 vCPU-hours."]}}